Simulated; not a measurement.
{"film": "borosilicate glass with four B to 15 Si", "guest": "Ge", "charge": "0", "method": "Plane-wave PAW DFT in our DFT code, at Γ, in fixed periodic cells with one added atom of the guest. Many starts were proposed by a learned potential, and r²SCAN found every structure here, with a cutoff of 330 eV, coarse grids and a held total spin. Energies are single points at those structures, with a free spin and the program's search for lower electronic states, in r²SCAN, r²SCAN+rVV10 and PBEsol at 570 eV, and in HSE06 and DD-PBE0 at 510 eV. (The cutoffs are smooth, and the program's warnings quote their upper ends, 10% higher.) Another method may prefer another site, spin or path than r²SCAN's. DD-PBE0 is PBE0 with 1/ε∞ of exact exchange, here 0.47. A full shell with a wide gap was tested for a magnetic state only in r²SCAN. There is no spin–orbit coupling, and no thermal or zero-point term. A cell's highest filled and lowest empty Kohn–Sham levels are given where they lie at the guest, shifted for its images, which can put them outside the gap.", "cells": "The film is modelled by 5 periodic cells, with no surface, which were chosen from 12 for a low energy and a wide gap. Each was built from chosen groups, with no dangling bond, by Wooten, Winer and Weaire's bond switching on our own rough springs, at a chosen 2.12 g/cm³, so its chemistry is assumed, and a deposited film has more defects. The learned potential PET-MAD-S 1.6 then relaxed each, with or without a brief anneal, and kept whichever of 40 or more local disturbances lowered it, and r²SCAN+rVV10 relaxed it to zero stress. This record uses 2 of them.", "check_against_measurements": "This film and charge haven't been checked. In the method's main check, which it missed, singly charged ions' barriers in SiO₂ and As₂Se₃ were about a quarter too low. Six looser comparisons were from 56% too low to 31% too high, and four disputed or doubtful measurements were missed by factors of 2 to 9.", "known_errors": "Cells' barriers scatter by a median 21% of their mean. A missed chain leaves a barrier too high, and a missed site too low. Searched twice as hard from another seed, 11 barriers under 2.8 eV moved by a mean of 7% (37% at worst). Higher ones are usually too high: 11 moved by a mean of 12% (39% at worst), mostly downwards. The RPA, at r²SCAN's structures, differed from 113 full shells' barriers by a mean of 4%, and VASP's r²SCAN from 14 barriers by 1%. In cells four times as large, 9 barriers at charge +1 moved by a mean of 1.4%, and 3 other saddles weren't found again. Real films have rarer and deeper traps, and other defects, than a few small cells do.", "film_alone": {"atoms_in_a_cell": {"Si": 30, "B": 8, "O": 72}, "density_g_per_cm3": 2.11, "r²SCAN_permittivity_at_Γ_as_a_median_of_three_cells": {"static": 3.62, "optical": 2.11}, "gap_at_Γ_eV": {"r²SCAN": 6.36, "r²SCAN+rVV10": 6.22, "PBEsol": 5.68, "HSE06": 7.48, "DD-PBE0": 10.54}}, "definitions": "A cell's barrier is the highest top on the lowest chain of hops found that takes the guest from its lowest site to a site at least 10 Å away, and counts from the lowest site. The search, in r²SCAN, pulled the guest from the low sites in many directions, ran elastic bands between some of them, converged the saddles that mattered, and relaxed to both sides of each. The other methods were run only at the first site and r²SCAN's one or two highest tops, so they can miss their own highest. It's that atom's own barrier, with no field and no other defect. The charge is the whole cell's, and the barrier has no correction for its images. The film's strain energy is that of its atoms as they stand, with the guest taken away, over the untouched film. Its lasting change compares the last site with the first, each emptied and relaxed. Two of the film's atoms count as bonded up to 0.33 Å over their covalent radii's sum, unless both are Si, Ge, B or P and they share two or more N, O or C neighbours. A bond is listed as broken or made only if their distance also changes by over 0.5 Å, and a metal's contacts with metals, Si or Ge aren't listed.", "this_charge's_mean_energy_over_the_stablest_at_mid-gap_eV": {"r²SCAN": 0.0, "HSE06": 0.28}, "mean_barrier_eV": {"r²SCAN": 1.66, "r²SCAN+rVV10": 1.65, "PBEsol": 1.65, "HSE06": 1.66, "DD-PBE0": 1.62}, "methods_spread_percent_of_r²SCAN's": 2, "methods_agree_on_the_cells'_order": true, "rates": {"about": "log₁₀ of the rate a second of such a move, from each method's mean barrier, with an assumed prefactor of 10¹³ a second, no field, and the film and the charge unchanged. An error of 0.2 eV is 1.5 powers of ten at 400 °C.", "100 °C": {"r²SCAN": -9.4, "r²SCAN+rVV10": -9.3, "PBEsol": -9.3, "HSE06": -9.4, "DD-PBE0": -8.9, "r²SCAN's_slowest_and_fastest_cells": [-10.6, -8.3]}, "400 °C": {"r²SCAN": 0.6, "r²SCAN+rVV10": 0.6, "PBEsol": 0.6, "HSE06": 0.6, "DD-PBE0": 0.9, "r²SCAN's_slowest_and_fastest_cells": [-0.1, 1.2]}}, "by_cell": {"cell 1": {"search": "3 paths that a learned potential proposed, 119 pulls (5 of them drawing together atoms of the film that had lost a bond) and 13 bands met 86 sites and 33 converged saddles, in 10,280 force calls, of which the last 4,224 gained little or nothing.", "barrier_eV": {"r²SCAN": 1.58, "r²SCAN+rVV10": 1.58, "PBEsol": 1.53, "HSE06": 1.52, "DD-PBE0": 1.5}, "r²SCAN": {"lowest_site": {"film's_bonds_changed": {"broken": {"Si–O": 1}}, "neighbours_Å": "O 1.85, O 2.39, Si 2.45", "guest's_Bader_charge_e": 0.86, "cell's_moment_μB": 0, "highest_filled_level": {"over_the_film's_valence_edge_eV": 2.45, "share_on_the_guest": 0.44}, "lowest_empty_level": {"over_the_film's_valence_edge_eV": 5.43, "share_on_the_guest": 0.59}, "film's_strain_energy_eV": 5.38, "atoms_within_3.6_Å_of_the_guest_xyz": "O -0.59 1.62 0.66; O 1.93 0.46 1.33; Si 1.48 1.09 -1.62; B -1.36 2.44 -0.09; O -2.03 1.92 -1.17; O 2.97 0.58 -1.05; O 0.06 0.20 3.25; O -2.08 -1.04 2.33; Si 1.62 0.11 2.92; Si 3.38 0.45 0.51; O 1.51 2.74 -1.55; O 1.25 0.74 -3.21"}, "highest_top": {"distance_from_the_lowest_site_Å": 1.9, "film's_bonds_changed_since_then": {"made": {"Si–O": 1}}, "neighbours_Å": "O 2.07, Si 2.37", "guest's_Bader_charge_e": 0.36, "cell's_moment_μB": 0.0, "guest's_Hirshfeld_moment_μB": 0.05, "highest_filled_level": {"over_the_film's_valence_edge_eV": 3.27, "share_on_the_guest": 0.56}, "lowest_empty_level": {"over_the_film's_valence_edge_eV": 4.72, "share_on_the_guest": 0.68}, "film's_strain_energy_eV": 1.97, "atoms_within_3.6_Å_of_the_guest_xyz": "O 0.55 1.60 -1.20; Si 1.08 2.05 0.47; O -0.40 2.27 1.26; O 2.61 1.80 1.08; O -2.79 -1.80 -0.98; Si 0.28 2.43 -2.60"}, "hops": [{"top_eV": 1.58, "neighbours_at_the_top_Å": "O 2.07, Si 2.37", "next_site_eV": 0.82, "neighbours_there_Å": "O 1.79, Si 2.44", "guest_moves_Å": 2.3, "film's_largest_move_Å": 1.4}, {"top_eV": 1.12, "neighbours_at_the_top_Å": "O 2.45", "next_site_eV": 0.74, "neighbours_there_Å": "O 2.01, B 2.09", "guest_moves_Å": 2.2, "film's_largest_move_Å": 1.3, "lesser_sites_passed": 1}, {"top_eV": 1.01, "neighbours_at_the_top_Å": "B 2.09", "next_site_eV": 0.73, "neighbours_there_Å": "O 2.10, B 2.14, O 2.39", "guest_moves_Å": 2.1, "film's_largest_move_Å": 0.2, "lesser_sites_passed": 1}, {"top_eV": 1.05, "neighbours_at_the_top_Å": "O 2.12, O 2.31", "next_site_eV": 0.58, "neighbours_there_Å": "O 2.06, B 2.12, O 2.27", "guest_moves_Å": 1.4, "film's_largest_move_Å": 0.6}, {"top_eV": 1.06, "neighbours_at_the_top_Å": "B 2.18, O 2.34", "next_site_eV": 0.84, "neighbours_there_Å": "O 2.12, B 2.13", "guest_moves_Å": 1.9, "film's_largest_move_Å": 0.4}, {"top_eV": 0.94, "neighbours_at_the_top_Å": "none (the nearest is O at 2.50)", "next_site_eV": 1.27, "neighbours_there_Å": "O 2.15, O 2.26, Si 2.43", "guest_moves_Å": 3.7, "film's_largest_move_Å": 0.6, "lesser_sites_passed": 1}], "film's_bonds_changed_at_the_end": {"made": {"Si–O": 1}}, "lasting_change_in_the_film_eV": 0.0}}, "cell 2": {"search": "9 paths that a learned potential proposed, 110 pulls (14 of them drawing together atoms of the film that had lost a bond) and 16 bands met 100 sites and 33 converged saddles, in 12,072 force calls, of which the last 4,357 gained little or nothing.", "barrier_eV": {"r²SCAN": 1.74, "r²SCAN+rVV10": 1.72, "PBEsol": 1.78, "HSE06": 1.8, "DD-PBE0": 1.74}, "r²SCAN": {"lowest_site": {"film's_bonds_changed": {"broken": {"Si–O": 1}}, "neighbours_Å": "O 1.83, Si 2.47", "guest's_Bader_charge_e": 0.89, "cell's_moment_μB": 0, "highest_filled_level": {"over_the_film's_valence_edge_eV": 2.26, "share_on_the_guest": 0.44}, "lowest_empty_level": {"over_the_film's_valence_edge_eV": 5.18, "share_on_the_guest": 0.58}, "film's_strain_energy_eV": 5.57, "atoms_within_3.6_Å_of_the_guest_xyz": "O 1.57 -0.69 0.65; Si 0.78 2.34 -0.10; O 1.14 0.38 -2.27; B 2.86 -0.32 0.45; O -2.87 1.67 0.31; O -1.87 0.87 2.62; O -1.15 1.62 -2.69; O -0.13 -2.58 -2.17; O -0.17 3.17 -1.16; O 0.18 -0.65 3.32; B -0.03 -1.91 2.81; O -1.26 -2.20 2.27; O 3.35 -0.13 -0.81; O 0.70 3.10 1.36; Si -0.01 0.72 -3.40; Si 2.64 -0.33 -2.24; B -1.24 2.72 -1.85; O 2.31 2.63 -0.65"}, "highest_top": {"distance_from_the_lowest_site_Å": 6.7, "film's_bonds_changed_since_then": {"made": {"Si–O": 1}}, "neighbours_Å": "O 2.19", "guest's_Bader_charge_e": 0.19, "cell's_moment_μB": 0.0, "guest's_Hirshfeld_moment_μB": 0.08, "highest_filled_level": {"over_the_film's_valence_edge_eV": 4.22, "share_on_the_guest": 0.67}, "lowest_empty_level": {"over_the_film's_valence_edge_eV": 5.68, "share_on_the_guest": 0.58}, "film's_strain_energy_eV": 0.72, "atoms_within_3.6_Å_of_the_guest_xyz": "O 1.91 0.27 -1.03; O -0.93 2.41 0.80; Si 2.58 0.93 0.35; O -2.25 -1.61 0.07; O 1.79 2.30 0.76; Si 0.48 3.08 0.28; O -1.73 -1.13 -2.52; O 0.40 2.97 -1.35; B -2.77 -1.36 1.31; O 0.66 -0.20 -3.31; Si 2.09 0.06 -2.65; O 3.06 -0.05 1.56; Si -0.94 0.03 -3.33; O -3.27 1.34 0.06; O -2.02 -1.75 2.36; Si -2.78 -1.70 -1.47"}, "hops": [{"top_eV": 1.27, "neighbours_at_the_top_Å": "O 2.01", "next_site_eV": 0.6, "neighbours_there_Å": "O 1.80, Si 2.45", "guest_moves_Å": 4.4, "film's_largest_move_Å": 1.7, "lesser_sites_passed": 3}, {"top_eV": 1.6, "neighbours_at_the_top_Å": "Si 2.54", "next_site_eV": 0.89, "neighbours_there_Å": "O 1.86, Si 2.44", "guest_moves_Å": 1.5, "film's_largest_move_Å": 1.1}, {"top_eV": 1.74, "neighbours_at_the_top_Å": "O 2.19", "next_site_eV": 0.59, "neighbours_there_Å": "O 2.05, B 2.09, O 2.31", "guest_moves_Å": 2.7, "film's_largest_move_Å": 1.1, "lesser_sites_passed": 1}, {"top_eV": 1.06, "neighbours_at_the_top_Å": "O 2.40", "next_site_eV": 0.69, "neighbours_there_Å": "O 1.84, B 2.13", "guest_moves_Å": 2.1, "film's_largest_move_Å": 1.0, "lesser_sites_passed": 3}, {"top_eV": 1.55, "neighbours_at_the_top_Å": "O 2.10, O 2.22, B 2.33", "next_site_eV": 0.48, "neighbours_there_Å": "O 2.01, B 2.12", "guest_moves_Å": 3.7, "film's_largest_move_Å": 1.9, "lesser_sites_passed": 6}, {"top_eV": 1.41, "neighbours_at_the_top_Å": "O 2.37", "next_site_eV": 1.02, "neighbours_there_Å": "none (the nearest is O at 2.72)", "guest_moves_Å": 2.4, "film's_largest_move_Å": 0.9, "lesser_sites_passed": 1}], "film's_bonds_changed_at_the_end": {"made": {"Si–O": 1}}, "lasting_change_in_the_film_eV": 0.0}}}, "doubts": ["Some of these results are doubtful; see the notes after them."], "notes_on_the_results": {"doubts": ["In cell 1 the single points put the barrier far from the search's own, so an electronic state probably differs."]}, "run_times": ["further relaxations at one charge, in r²SCAN at the searches' cutoff, in our DFT code, 2 runs (111 atoms): 129 to 131 s each on one H100.", "a stretch of the search for hops, in r²SCAN at the searches' cutoff, in our DFT code, 4 runs (111 atoms): 329 to 731 s each on one H100.", "searches for saddles and their ends with a learned potential, and not DFT, 4 runs (111 atoms): 314 to 480 s each on one shared H100.", "saddles from proposed paths, in r²SCAN at the searches' cutoff, in our DFT code, 2 runs (111 atoms): 104 to 383 s each on one H100.", "bands that could complete a lower chain, in r²SCAN at the searches' cutoff, in our DFT code, 2 runs (111 atoms): 77 to 78 s each on one H100.", "single points in r²SCAN, with the search for lower states, in our DFT code, 6 runs (110 to 111 atoms): 183 to 1,228 s each on 8 vCPUs (AMD EPYC 9755).", "single points in r²SCAN, then r²SCAN+rVV10, then PBEsol, with the search for lower states, in our DFT code, 5 runs (111 atoms): 176 to 994 s each on 8 vCPUs (AMD EPYC 9755).", "single points in HSE06, then DD-PBE0, with the search for lower states, in our DFT code, 5 runs (111 atoms): 32 to 43 s each on one H100.", "relaxations of the film with the guest taken out, in r²SCAN at the searches' cutoff, in our DFT code, 2 runs (110 atoms): 336 to 356 s each on 4 vCPUs (AMD EPYC 9755)."]}